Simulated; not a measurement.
{"formula": "InMoOF2", "space_group": "P4/mmm", "property": "electronic permittivity and Born charges", "method": {"name": "HSE06 perturbation theory, with the ions held, on the structure from r²SCAN+U (U = 2.7 eV on Mo), in its magnetic order", "program": "dft", "known_error": "In our tests of HSE06 on 15 magnetic insulators, beside four in which it gave no value or didn't finish, the electronic permittivity was typically 6% from the measured one, and no crystal's mean error was much over 10%, except in two compounds of Eu, whose values were 20 and 51% too high, but no tested crystal had a moment on a 4d or 5d metal."}, "notes": ["The indices and the reflectance, at normal incidence, hold well below the gap and above the vibrations, and the polarisability is by Clausius and Mossotti's relation. A single permittivity is a mean over directions, and the single index and the reflectance follow from the mean electronic permittivity. The principal indices are listed lowest first, and the birefringence is their spread.", "Tensors have x along a and y in the plane of a and b, and a Born tensor is that of the atom at its site's listed position, with a row for each direction of the field.", "The remaining notes are on the crystal's structure and ground state.", "The gap in r²SCAN+U may be too narrow, but a U on Mo or W can also open a gap in a crystal that is really a metal.", "r²SCAN+U can choose the wrong magnetic order, or give one to a crystal that really has none."], "caution": "Some of these results are doubtful; see the notes after them.", "structure": {"cell": {"a": 4.263, "c": 4.103}, "sites": [["In", "1a", 0, 0, 0], ["Mo", "1d", 0.5, 0.5, 0.5], ["O", "1c", 0.5, 0.5, 0], ["F", "2e", 0, 0.5, 0.5]], "relaxed_in": "r²SCAN+U (U = 2.7 eV on Mo)", "starting_structure": "a calculated one from the Alexandria database"}, "values": {"electronic_permittivity": 5.48, "refractive_index": 2.34, "principal_refractive_indices": [2.165, 2.165, 2.657], "birefringence": 0.491, "reflectance_below_the_gap": 0.161, "electronic_polarisability_Å3_per_formula_unit": 10.7, "electronic_permittivity_tensor": [[4.69, 0, 0], [0, 4.69, 0], [0, 0, 7.06]], "born_charges_e": [{"site": "In", "mean": 2.19, "tensor": [[2.49, 0, 0], [0, 2.49, 0], [0, 0, 1.59]]}, {"site": "Mo", "mean": 4.25, "tensor": [[3.35, 0, 0], [0, 3.35, 0], [0, 0, 6.07]]}, {"site": "O", "mean": -3.13, "tensor": [[-2.14, 0, 0], [0, -2.14, 0], [0, 0, -5.11]]}, {"site": "F", "mean": -1.66, "tensor": [[-2.47, 0, 0], [0, -1.23, 0], [0, 0, -1.27]]}]}, "ground_state": {"method": "r²SCAN+U", "program": "dft", "energy_above_hull_meV_per_atom": 251, "magnetic_order": "antiferromagnetic"}, "notes_on_the_results": {"notes": ["Where the gap without exact exchange is narrow or closed, as it is here, HSE06's electronic permittivity can be far off.", "The structure's stability wasn't tested in HSE06. In r²SCAN+U a vibration at Γ is imaginary, at 67i cm⁻¹.", "The remaining notes are on the crystal's structure and ground state.", "The lowest calculated mixture of competing phases rests on the fitted energy of Mo, with which that metal's compounds are usually off by 0.1 eV for each of its atoms, and seldom by over 0.3. Alloys and other metal-rich compounds of Mo are left out in r²SCAN+U, and one of them might lower the mixture."]}, "run_times": {"this_property": ["HSE06 single point (10 atoms, 75 k-points, spin-polarised): 47 s on 16 vCPUs (Intel Xeon).", "HSE06 DFPT permittivity and Born charges with their ground state (10 atoms, 75 k-points, 6×6×6 k-mesh for the field's response in a reduced basis, 1,024-point k-mesh for the sum of the electric susceptibility, 2×2×2 k-mesh for the exact exchange in that response, spin-polarised): 79 min on 32 vCPUs (Intel Xeon).", "Together these used 42 vCPU-hours."]}}